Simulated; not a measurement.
{"formula": "OsSb2", "space_group": "Pnnm", "property": "lattice thermal conductivity", "of": {"temperature_K": 300}, "method": {"name": "the phonons' Boltzmann equation with three-phonon, four-phonon and isotope scattering, and wave-like tunnelling between branches, on forces from r²SCAN", "program": "The DFT code, phono3py 4.13 and FourPhonon 1.3, with our own scripts for the force constants", "known_error": "In our test of r²SCAN near 300 K on 44 crystals that are bonded in three dimensions, it lay typically 13% above single crystals' measured values and 50% above polycrystals', and one in ten was off by a factor of 2."}, "notes": ["The conductivity is a mean over directions, for the perfect lattice as it is at 0 K, whether or not that survives to this temperature.", "The force constants were fitted to the forces in 156 randomly displaced supercells, with Born charges found by perturbation theory with r²SCAN.", "The strongest bonds set the cubic forces' share, which says little of a loosely held atom.", "The carriers' medians are weighted by the heat that each mode carries, and that of the free path needn't be the product of the other two. These medians follow whichever modes still carry the heat, so more scattering can raise them.", "Branches are counted from the lowest at each wavevector.", "The phonons' mesh has 2,079 wavevectors, and a listed mode's share of the heat is that of all its equivalent wavevectors together. The modes nearest Γ also stand for the longer waves that the mesh misses, so their shares, and those of the lowest frequencies, depend on the mesh.", "The grains' walls are taken to scatter every phonon. The values by axis within one grain include tunnelling.", "Wavevectors q are in the reciprocal axes of the conventional cell.", "The values leave out spin–orbit coupling."], "caution": "The crystal's structure or ground state is in some doubt; see the notes after the results.", "structure": {"cell": {"a": 5.967, "b": 6.723, "c": 3.243}, "sites": [["Os", "2a", 0, 0, 0], ["Sb", "4g", 0.1819, 0.3589, 0]], "relaxed_in": "r²SCAN", "starting_structure": "a measured one from the Crystallography Open Database"}, "values": {"conductivity_W_per_m_K": 25, "conductivity_by_axis_W_per_m_K": {"a": 25, "b": 27, "c": 24}, "isotopically_pure_conductivity_W_per_m_K": 26, "conductivity_in_100_nm_grains_W_per_m_K": 14, "conductivity_by_axis_within_one_100_nm_grain_W_per_m_K": {"a": 13, "b": 14, "c": 14}, "frequency_below_which_heat_is_carried_in_100_nm_grains_cm-1": {"50%": 104, "90%": 170}, "percent_of_heat_by_the_lowest_three_branches_in_100_nm_grains": 46, "lattice_thermal_diffusivity_mm2_per_s": 14, "isochoric_heat_capacity_MJ_per_m3_K": 1.82, "heat_carriers": {"median_free_path_nm": 63, "median_speed_km_per_s": 2.2, "median_lifetime_ps": 30, "percent_of_heat_capacity_that_carries_half_the_heat": 4.4}, "frequency_below_which_heat_is_carried_cm-1": {"50%": 79, "90%": 158}, "percent_of_heat_by_frequency_cm-1": {"0 to 20": 5, "20 to 40": 16, "40 to 60": 14, "60 to 80": 16, "80 to 100": 13, "100 to 120": 10, "120 to 140": 8, "140 to 160": 8, "160 to 180": 6, "over 180": 3}, "percent_of_heat_by_branch": {"1": 23, "2": 17, "3": 22, "4": 9, "5": 4, "6": 3, "7 to 18": 22}, "modes_that_carry_the_most_heat": [{"branch": 3, "at": "q = (1/11, 0, 0)", "equivalent_wavevectors": 2, "frequency_cm-1": 25, "speed_km_per_s": 4.9, "lifetime_ps": 300, "percent_of_heat": 1.6}, {"branch": 3, "at": "q = (0, 1/9, 1/21)", "equivalent_wavevectors": 4, "frequency_cm-1": 34, "speed_km_per_s": 4.8, "lifetime_ps": 150, "percent_of_heat": 1.4}, {"branch": 2, "at": "q = (1/11, 1/9, 0)", "equivalent_wavevectors": 4, "frequency_cm-1": 23, "speed_km_per_s": 3.0, "lifetime_ps": 330, "percent_of_heat": 1.1}, {"branch": 3, "at": "q = (1/11, 1/9, 1/21)", "equivalent_wavevectors": 8, "frequency_cm-1": 45, "speed_km_per_s": 5.0, "lifetime_ps": 62, "percent_of_heat": 1.1}, {"branch": 3, "at": "q = (0, 1/9, 0)", "equivalent_wavevectors": 2, "frequency_cm-1": 30, "speed_km_per_s": 5.4, "lifetime_ps": 150, "percent_of_heat": 1.1}, {"branch": 1, "at": "q = (0, 0, 1/21)", "equivalent_wavevectors": 2, "frequency_cm-1": 12, "speed_km_per_s": 2.4, "lifetime_ps": 900, "percent_of_heat": 1.0}, {"branch": 1, "at": "q = (0, 1/9, 0)", "equivalent_wavevectors": 2, "frequency_cm-1": 13, "speed_km_per_s": 2.4, "lifetime_ps": 670, "percent_of_heat": 0.9}, {"branch": 1, "at": "q = (1/11, 1/9, 1/21)", "equivalent_wavevectors": 8, "frequency_cm-1": 24, "speed_km_per_s": 2.7, "lifetime_ps": 180, "percent_of_heat": 0.9}], "heat_capacity_weighted_anharmonic_linewidth_percent_of_frequency": 0.25, "cubic_forces_at_classical_thermal_displacements_percent_of_harmonic": 13, "four_phonon_percent_of_heat_carrying_phonons_scattering": 6, "tunnelling_percent_of_conductivity": 0}, "ground_state": {"method": "r²SCAN", "program": "dft", "energy_above_hull_meV_per_atom": 0, "magnetic_order": "none"}, "notes_on_the_results": {"notes": ["The conductivity would be 8% higher without four-phonon scattering, and 2% lower in the relaxation-time approximation.", "Our own correction for the longest sound waves, which phono3py's mesh samples poorly, gives 7% of the conductivity.", "By the fitted force constants, the lowest optical mode at Γ is 98 cm⁻¹, moving the atoms mostly along c, with 74% of its kinetic energy on Sb and 26% on Os; and the lowest mode of the waves that double the cell, at q = (0, 1/2, 0), is 59 cm⁻¹, moving the atoms mostly along c, with 61% of its kinetic energy on Sb and 39% on Os. A mode can be low because its atoms are heavy, so these shares needn't show which atom is held most loosely.", "A separate calculation of its harmonic spectrum, by frozen waves, found no imaginary mode at its own wavevectors.", "The remaining notes are on the crystal's structure and ground state.", "Without spin–orbit coupling, a narrow gap in r²SCAN of a compound of Sb, Te, Hg or Tl can be too wide as well as too narrow."]}, "run_times": {"this_property": ["Drawing of randomly displaced supercells: 1 s on 4 vCPUs (Intel Xeon).", "r²SCAN single point, 146 runs: from 13 s (18 atoms, 18 k-points) to 36 s (30 atoms, 12 k-points) on 4 vCPUs (AMD EPYC), summing to 54 min.", "r²SCAN single point, 14 runs: from 8 s (30 atoms, 15 k-points) to 20 s (30 atoms, 3×3×3 k-mesh) on 16 vCPUs (AMD EPYC), summing to 2.9 min.", "r²SCAN DFPT permittivity and Born charges with their ground state (6 atoms, 168 k-points, 784-point k-mesh for the density and further k-points of its own for the field's response): 30 s on 16 vCPUs (AMD EPYC).", "phono3py and FourPhonon, phonon Boltzmann transport with three-phonon scattering and randomly sampled four-phonon processes, after a fit of force constants to given forces (6 atoms, 2,079 three-phonon q-points): 4.4 min on 16 vCPUs (AMD EPYC).", "Together these used 5.6 vCPU-hours."]}}